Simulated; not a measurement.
{"formula": "BaTi4O9", "space_group": "Pmmn", "property": "relaxed structure and ground state", "method": {"name": "r²SCAN+D3", "program": "dft", "in_general": "The crystal is relaxed with density functional theory in a plane-wave PAW code, using r²SCAN+D3, with spin. That is r²SCAN, a meta-GGA functional, with the D3(BJ) correction for dispersion forces. DFT starts from a learned potential's guess (PET-MAD or PET-OMat) where that lies near the starting structure, and from the starting structure too where the guess goes far. A few collinear magnetic orders are tried wherever a moment survives, and the relaxation keeps the starting symmetry unless such an order lowers it. All this is at 0 K, for perfectly ordered crystals, without zero-point energy, spin–orbit coupling or a Hubbard U. D3 adds an attraction between pairs of atoms, whose strength goes by their elements and their numbers of neighbours. It is used with Becke–Johnson damping and without its three-body term. D4 has one, but its pair terms differ too, since they depend on charges and have other fitted numbers. In the binding between layers, chains or molecules, that difference outweighed the triples in about half of 38 crystals that we compared. For some elements the pairs' strength can change abruptly with the number of neighbours, which put steps of up to 75 meV per atom in the energies of their measured crystals as we scaled the cells. Such steps turned up with Cr, Mn, Fe, Co, Ni, Ge, Mo, Tc, Ru, Pd, In, Sn, W, Re, Tl and Pb, though seldom with some of them."}, "values": {"volume_Å3_per_atom": 12.34, "density_g_per_cm3": 4.54, "formation_energy_eV_per_atom": -3.389, "band_gap_eV": 3.25, "least_direct_gap_eV": 3.5, "magnetic_order": "none"}, "structure": {"origin_choice": 2, "cell": {"a": 3.778, "b": 14.518, "c": 6.3}, "sites": [["Ba", "2a", 0.25, 0.25, 0.2103], ["Ti", "4e", 0.25, 0.5379, 0.695], ["Ti", "4e", 0.25, 0.6286, 0.2484], ["O", "2b", 0.25, 0.75, 0.1582], ["O", "4e", 0.25, 0.0104, 0.3489], ["O", "4e", 0.25, 0.0998, 0.7588], ["O", "4e", 0.25, 0.595, 0.9391], ["O", "4e", 0.25, 0.6517, 0.5441]], "relaxed_in": "r²SCAN+D3", "starting_structure": "a calculated one from the Materials Project", "before_relaxation": {"space_group": "Pmmn", "origin_choice": 2, "cell": {"a": 3.797, "b": 14.599, "c": 6.331}, "sites": [["Ba", "2a", 0.25, 0.25, 0.2123], ["Ti", "4e", 0.25, 0.5378, 0.6934], ["Ti", "4e", 0.25, 0.628, 0.2461], ["O", "2b", 0.25, 0.75, 0.1608], ["O", "4e", 0.25, 0.0104, 0.3493], ["O", "4e", 0.25, 0.0991, 0.7593], ["O", "4e", 0.25, 0.5957, 0.9381], ["O", "4e", 0.25, 0.6509, 0.5425]]}}, "notes_on_the_results": {"notes": ["Relaxed BaTi₄O₉: space group Pmmn, 28 atoms in the primitive cell, 12.34 Å³ per atom, 4.54 g/cm³", "Neighbours: Ba has 10 O (4 at 2.83, 2 at 2.99 and 4 at 3.09 Å) [4 more O at 3.58 to 3.59 Å]. Ti1 has 6 O (5 at 1.75 to 2.04 and 1 at 2.29 Å) [TiO₆ octahedron, uneven bonds, angles 78 to 107°]. Ti2 has 6 O at 1.85 to 2.11 Å [TiO₆ octahedron, uneven bonds, angles 79 to 101°]. O1 has 2 Ti at 1.85 Å (144° apart) and 2 Ba at 2.99 Å. O2 has 4 Ti (2 at 1.95, 1 at 2.11 and 1 at 2.29 Å). O3 has 3 Ti (2 at 1.94 and 1 at 2.04 Å). O4 has 2 Ti at 1.75 and 2.01 Å (166° apart) and 2 Ba at 3.09 Å. O5 has 2 Ti at 1.89 and 1.91 Å (110° apart) and 2 Ba at 2.83 Å. The shortest Ti–Ti distance is 3.09 Å, Ba–Ti 3.66 Å and Ba–Ba 3.78 Å.", "Formation energy: −3.389 eV per atom, from bcc Ba (space group Im-3m), ω-Ti (space group P6/mmm; r²SCAN+D3 puts this form 22 meV per atom lower than hcp Ti) and O₂ molecules.", "Magnetism: no moments survive from a start with parallel spins.", "Band gap (r²SCAN+D3): 3.25 eV, indirect, from the zone-boundary point k = (0.5, 0.5, 0.5) to Γ. The least direct gap is 3.50 eV, at Γ. Here k is in the reciprocal axes of the conventional cell."]}, "run_times": {"this_calculation": ["r²SCAN+D3 single point (28 atoms, 24 k-points, spin-polarised): 18 s on 4 vCPUs (AMD EPYC).", "r²SCAN+D3 single point (28 atoms, 112 k-points): 8 s on 16 vCPUs (AMD EPYC).", "r²SCAN+D3 relaxation (28 atoms, 24 k-points, 7 steps): 17 s on 16 vCPUs (Intel Xeon).", "r²SCAN+D3 single point with band energies, 2 runs (28 atoms, 24 k-points): 8 s (bands at 22 k-points) and 12 s (bands at 57 k-points) on 16 vCPUs (AMD EPYC).", "s-dftd3, D3 dispersion energies at several volumes (28 atoms): 1 s on 4 vCPUs (AMD EPYC).", "Together these used 13 vCPU-minutes."]}}